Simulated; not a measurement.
{"formula": "SnS", "space_group": "P2_12_12_1", "property": "spin–orbit splittings at the band edges", "method": {"name": "r²SCAN with spin–orbit coupling", "program": "dft", "known_error": "In our tests on 11 semiconductors with no atom heavier than tellurium, r²SCAN's split-off energies were typically 5% under the measured ones (in Carrier and Wei, arXiv:cond-mat/0403409), while its gaps are usually too narrow, and its spin splittings have had only one test against measurement (Sakano et al., arXiv:1205.3005)."}, "notes": ["The bands, and so the gap, were made self-consistent with spin–orbit coupling, with no atom moved.", "Coordinates of k are in the reciprocal axes of the conventional cell.", "The remaining notes are on the crystal's structure and ground state.", "The gap in r²SCAN+rVV10 is typically 20 to 30% too narrow, by our tests."], "values": {"r²SCAN_gap_without_the_coupling_eV": 1.51, "r²SCAN_gap_with_the_coupling_eV": 1.46, "valence_top_at": "near k = (0.35, 0, 0)", "conduction_bottom_at": "near k = (0.4, 0.3, 0)", "valence_spin_splitting_meV": 4, "conduction_spin_splitting_meV": 61}, "measured": ["Measured on SnS (orthorhombic, Pnma): band gap 1.08 eV.", "Measured on SnS (orthorhombic layered, Pnma): band gap 1.15 eV (80 K, optical absorption).", "Measured on SnS (herzenbergite, Pnma): band gap 1.1 eV (indirect)."], "structure": {"cell": {"a": 5.95, "b": 6.033, "c": 11.292}, "sites": [["Sn", "4a", 0.2139, 0.0031, 0.0282], ["Sn", "4a", 0.2376, 0.4336, 0.7246], ["S", "4a", 0.146, 0.405, 0.9539], ["S", "4a", 0.163, 0.1452, 0.2512]], "relaxed_in": "r²SCAN+rVV10", "starting_structure": "a calculated one from the Alexandria database"}, "ground_state": {"method": "r²SCAN+rVV10", "program": "dft", "energy_above_hull_meV_per_atom": 24, "magnetic_order": "none"}, "notes_on_the_results": {"notes": ["Without the coupling, neither edge is a threefold level that lies clear of the other bands, so no split-off energy is given.", "Spins at the valence edge: the band's two branches lie 4.2 meV apart. The edge lies 0.154 Å⁻¹ from the zone-boundary point k = (0.5, 0, 0), where time reversal makes them meet, and 67 meV higher than the band there. That is more than the splitting, so the edge has been moved by something else, and no linear coefficient describes it.", "Spins at the conduction edge: the band's two branches lie 61 meV apart. The edge is a valley away from the k-points at which time reversal makes them meet, so it has no linear coefficient. Of such points the band comes nearest to the edge at the zone-boundary point k = (0, 0.5, 0), 116 meV higher, near which its branches part by 2αk, with α of 1.07 eV Å along [0 1 0] and next to nothing across it.", "The remaining notes are on the crystal's structure and ground state.", "The crystal lies 24 meV per atom above another structure of this formula, a measured one (COD 8104281) in space group Pnma."]}, "run_times": {"this_property": ["r²SCAN single point, 2 runs (16 atoms): 10 s (24 k-points) and 17 s (100 k-points) on 4 vCPUs (AMD EPYC).", "r²SCAN single point with band energies, 2 runs (16 atoms, 24 k-points): 15 s (bands at 42 k-points) and 19 s (bands at 58 k-points) on 16 vCPUs (AMD EPYC).", "r²SCAN single point with band energies, 2 runs (16 atoms, 24 k-points): 11 s (bands at 10 k-points) and 21 s (bands at 24 k-points) on 4 vCPUs (AMD EPYC).", "r²SCAN+SOC single point with band energies (16 atoms, 24 k-points, with a search for the band edges over many further k-points): 97 s on 16 vCPUs (AMD EPYC).", "Together these used 39 vCPU-minutes."]}}